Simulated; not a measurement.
{"formula": "Zr3Mn2Fe", "space_group": "P4/mmm", "property": "orbital make-up of the electronic states", "method": {"name": "r²SCAN, with Löwdin's projections of the states", "program": "our DFT code", "known_error": "In our tests on 61 crystals, our DFT code and VASP agreed within 0.05 eV on a centre and 1 point on a share nine times in ten, but another choice of orbitals often changes a share by 10 to 60% of itself, and typically moves a centre by 0.1 eV, or by 0.3 for an early metal's d and 0.7 for a metal's p."}, "notes": ["Our DFT code projects the states on free atoms' orbitals, made orthogonal by Löwdin's method, and our own script averages over energy, so counts and shares are approximate.", "A shell's centre is the mean energy of the middle 80% of its filled states, over all its element's atoms, and its marks are the means around their 10% and 90% points. Its count includes its share of the bonds, so a formally empty shell has one too.", "Energies are from the Fermi level, and states are counted down to −12 eV, or −17 for Zr 4d. A shell may have gaps between its marks, so its centre is a mean and needn't be a level. Weight in a distant band can pull a mark far out, and the centre too.", "Densities of states are of both spins, and are converged to about 5%, except beside narrow peaks and in dips. Those at the Fermi level are averaged over about 0.1 eV, so beside a steep edge they take in its tail.", "The rest of the states lies in shells that aren't named, such as most elements' outer s, or in no orbital, as between the atoms. Most metals' empty p shells aren't projected on, so their neighbours' counts and shares take in part of that weight.", "The remaining notes are on the crystal's structure and ground state.", "r²SCAN puts the magnetic metals Cr, Fe and Co too low in energy beside many of their compounds, so one that has been made can seem unstable, most of all where that element is among its competing phases.", "r²SCAN can give a metal moments that are too large, or that the real one lacks, and can choose the wrong order.", "r²SCAN's large moments on Mn made several metals' volumes over 5% too large in our tests."], "structure": {"cell": {"a": 3.233, "c": 10.427}, "sites": [["Zr", "1a", 0, 0, 0], ["Zr", "2g", 0, 0, 0.3494], ["Mn", "2h", 0.5, 0.5, 0.1759], ["Fe", "1d", 0.5, 0.5, 0.5]], "relaxed_in": "r²SCAN", "starting_structure": "a guess, made by putting other elements into a known structure and scaling its cell"}, "values": {"filled_shells": {"Zr 4d": {"electrons_per_atom": 3.2, "centre_eV": -1.95, "lower_mark_eV": -3.7, "upper_mark_eV": -0.4}, "Mn 3d": {"electrons_per_atom": 5.6, "centre_eV": -2.77, "lower_mark_eV": -3.6, "upper_mark_eV": -0.9}, "Fe 3d": {"electrons_per_atom": 6.9, "centre_eV": -1.73, "lower_mark_eV": -3.0, "upper_mark_eV": -0.5}}, "states_at_the_fermi_level_per_eV_per_atom": 0.96, "mean_states_per_eV_per_atom_in_ranges_from_the_fermi_level": {"−1.5 to 0 eV": 1.03, "−0.3 to 0 eV": 1.07, "0 to 0.3 eV": 1.06, "0 to 1.5 eV": 0.94}, "shares_at_the_fermi_level_percent": {"Zr 4d": 41, "Mn 3d": 28, "Fe 3d": 11, "the rest": 20}, "states_at_the_fermi_level_per_eV_per_atom_of_its_element": {"Zr 4d": 0.79, "Mn 3d": 0.8, "Fe 3d": 0.62}}, "ground_state": {"method": "r²SCAN", "program": "our DFT code", "energy_above_hull_meV_per_atom": 119, "magnetic_order": "ferrimagnetic"}, "notes_on_the_results": {"notes": ["Within 1.5 eV of the Fermi level the density of states, per eV and atom and averaged over about 0.1 eV, is highest (1.30) at −0.40 eV. Within 1.5 eV of the Fermi level it is lowest (0.74) at the upper end of that range."]}, "run_times": {"this_property": ["Our DFT code, r²SCAN single point with density of states (6 atoms, 484 k-points, 2,800-point k-mesh for the density of states, spin-polarised): 24 s on 16 vCPUs (AMD EPYC)."]}}